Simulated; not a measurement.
{"formula": "K2BaHgBi2", "space_group": "Pmc2_1", "property": "Bader charges", "method": {"name": "r²SCAN+rVV10, with Bader's analysis of the density", "program": "our DFT code", "known_error": "In our tests on over 100 crystals, our DFT code's and VASP's mean charges of an element differed by 0.01 e in the median, and by about 0.3 e at most, in perchlorates, where our DFT code's match a calculation with all the electrons."}, "notes": ["Sites are numbered by element in the order of the structure's list, and are given only where an element's atoms differ by 0.05 e or more.", "A Bader charge is not an oxidation state: in a salt it's usually smaller, and in an alloy it also counts how the atoms share the space.", "Our own script averages the atoms' charges, and gives any maximum of the density on a bond between two like atoms of a non-metal or metalloid to those atoms.", "Electrons between the atoms, as in an electride, count as an atom's unless the density has a maximum there.", "The values leave out spin–orbit coupling."], "caution": "The crystal's structure or ground state is in some doubt; see the notes after the results.", "structure": {"cell": {"a": 5.117, "b": 9.992, "c": 8.652}, "sites": [["K", "2a", 0, 0.1622, 0], ["K", "2b", 0.5, 0.0756, 0.328], ["Ba", "2a", 0, 0.4561, 0.3534], ["Hg", "2b", 0.5, 0.3218, 0.6995], ["Bi", "2a", 0, 0.177, 0.6066], ["Bi", "2b", 0.5, 0.3824, 0.0699]], "relaxed_in": "r²SCAN+rVV10", "starting_structure": "a calculated one, made by putting other elements into a structure from the Materials Project or the Crystallography Open Database and relaxing it with the learned potential PET-OMat"}, "values": {"mean_charges_e": {"K": 0.72, "Ba": 1.27, "Hg": -0.38, "Bi": -1.17}, "charges_of_unlike_sites_e": {"Bi1": -1.09, "Bi2": -1.24}, "mean_basin_volumes_Å3": {"K": 24.8, "Ba": 30.3, "Hg": 33.9, "Bi": 53.7}}, "ground_state": {"method": "r²SCAN+rVV10", "program": "our DFT code", "energy_above_hull_meV_per_atom": 0, "magnetic_order": "none"}, "notes_on_the_results": {"notes": ["The remaining notes are on the crystal's structure and ground state.", "The ground state's bands, in r²SCAN+rVV10, touch or overlap only slightly, and that functional can close a real gap."]}, "run_times": {"this_property": ["Our DFT code, r²SCAN+rVV10 single point with Bader charges (12 atoms, 224 k-points): 30 s on 16 vCPUs (AMD EPYC)."]}}